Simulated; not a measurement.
{"formula": "LiVO(AsO4)", "space_group": "Pnma", "property": "band gap", "method": {"name": "HSE06, without phonons or spin–orbit coupling", "program": "dft", "known_error": "In our tests on seven magnetic oxides of Ti or V, HSE06's gap was 0.9 to 2.2 eV wider than the measured one."}, "notes": ["Excitations within a partly filled d shell can absorb light far below this gap.", "Coordinates of k are in the reciprocal axes of the conventional cell.", "The remaining notes are on the crystal's structure and ground state.", "r²SCAN+U can choose the wrong magnetic order, or give one to a crystal that really has none.", "A U can give moments to a compound with one d electron that really has none, as it does the metal SrVO₃, and VO₂, whose ions really pair."], "structure": {"cell": {"a": 7.525, "b": 6.472, "c": 7.457}, "sites": [["Li", "4a", 0, 0, 0], ["V", "4c", 0.1723, 0.25, 0.2739], ["As", "4c", 0.3758, 0.25, 0.874], ["O", "4c", 0.0626, 0.25, 0.5055], ["O", "4c", 0.1885, 0.25, 1.0009], ["O", "4c", 0.3828, 0.25, 0.3313], ["O", "8d", 0.1266, 0.5451, 0.2346]], "relaxed_in": "r²SCAN+U (U = 1 eV on V)", "starting_structure": "a measured one from the Crystallography Open Database"}, "values": {"band_gap_eV": 3.47, "gap_type": "indirect", "valence_top_at": "zone-boundary point k = (0, 0, 0.5)", "conduction_bottom_at": "zone-boundary point k = (0, 0.5, 0.5)", "least_direct_gap_eV": 3.52, "least_direct_gap_at": "zone-boundary point k = (0, 0.5, 0.5)", "sizes_of_the_largest_moments_within_atomic_spheres_μB": {"V": 0.72}}, "ground_state": {"method": "r²SCAN+U", "program": "dft", "energy_above_hull_meV_per_atom": 0, "band_gap_eV": 1.85, "magnetic_order": "antiferromagnetic"}, "run_times": {"this_property": ["HSE06 single point with band energies (32 atoms, 36 k-points, bands at 6 k-points, spin-polarised): 6.7 min on 16 vCPUs (AMD EPYC)."]}}